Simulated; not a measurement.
{"formula": "ScCrPd6", "space_group": "P4/mmm", "property": "altermagnetism and spin splitting", "method": {"name": "r²SCAN", "program": "dft", "known_error": "Its classing of a given order agreed with a second analysis for all 137 antiferromagnets in our tests, so it is as sure as the calculated order and structure."}, "notes": ["In the calculated order, spins are opposed in all of the Cr–Cr pairs at 3.93 Å and in none at 5.56 Å. The real crystal's pattern can be another.", "The remaining notes are on the crystal's structure and ground state.", "r²SCAN puts the magnetic metals Cr, Fe and Co too low in energy beside many of their compounds, so one that has been made can seem unstable, most of all where that element is among its competing phases.", "r²SCAN can give a metal moments that are too large, or that the real one lacks, and can choose the wrong order."], "structure": {"cell": {"a": 3.929, "c": 7.911}, "sites": [["Sc", "1a", 0, 0, 0], ["Cr", "1b", 0, 0, 0.5], ["Pd", "1c", 0.5, 0.5, 0], ["Pd", "1d", 0.5, 0.5, 0.5], ["Pd", "4i", 0, 0.5, 0.254]], "relaxed_in": "r²SCAN", "starting_structure": "a calculated one from the Alexandria database"}, "values": {"is_altermagnet": false, "largest_spin_moment_within_a_sphere_μB": 3.48}, "ground_state": {"method": "r²SCAN", "program": "dft", "energy_above_hull_meV_per_atom": 14, "magnetic_order": "antiferromagnetic"}, "notes_on_the_results": {"notes": ["It isn't an altermagnet, since a translation takes one spin's atoms to the other's, which makes the two spins' bands the same at every k-point. None of the orders that were searched is one."]}}